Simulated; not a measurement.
{"formula": "Mo2SeS3", "space_group": "P3m1", "property": "Seebeck coefficient against doping and temperature", "of": {"carriers": "electrons"}, "method": {"name": "Boltzmann equation at a constant relaxation time, on HSE06's bands with spin–orbit coupling, as our own script fitted them to its levels and r²SCAN's", "program": "The DFT code and BoltzTraP2 26.3.1", "known_error": "In our tests on 16 doped crystals with gaps under 1 eV in r²SCAN, it missed 66 measured coefficients by 20 μV/K in the median, and nine in ten by under 70. Our checks add no k-points between the lines that a note describes, so a value can occasionally be off by several times what they show, above all where many bands cross near an edge, as in a supercell."}, "notes": ["Each mass is that of one parabolic band with as many electrons and the same conductivity or Seebeck coefficient.", "While one sign of carrier conducts, the coefficient depends on how the relaxation time changes with energy, and not on its length. The second set of values has scattering in proportion to the density of states, which in doped crystals missed measurements by more, nearly always falling short, and sometimes had the wrong sign.", "Doping only moves the Fermi level in the static crystal's bands, which is crude at 10²¹ per cm³. Phonon drag and polarons are left out, and whether the crystal can be so doped or so heated isn't calculated."], "caution": "Some of these results are doubtful; see the notes after them.", "structure": {"cell": {"a": 3.205, "c": 12.595}, "sites": [["Mo", "1a", 0, 0, 0], ["Mo", "1b", "1/3", "2/3", 0.4899], ["Se", "1a", 0, 0, 0.6252], ["S", "1a", 0, 0, 0.3682], ["S", "1b", "1/3", "2/3", 0.1228], ["S", "1b", "1/3", "2/3", 0.8773]], "relaxed_in": "r²SCAN+rVV10", "starting_structure": "a calculated one from the Materials Project"}, "values": {"net_doping_per_cm3": [1e+18, 1e+19, 1e+20, 1e+21], "seebeck_coefficient_microvolt_per_K": {"300 K": [-522, -325, -135, -51], "600 K": [-599, -401, -208, -91], "900 K": [-651, -462, -270, -124]}, "seebeck_coefficient_with_scattering_by_density_of_states_microvolt_per_K": {"300 K": [-500, -304, -123, 10], "600 K": [-568, -370, -173, -4], "900 K": [-588, -405, -208, -31]}, "seebeck_coefficient_by_axis_microvolt_per_K": {"a": {"300 K": [-522, -324, -135, -42], "600 K": [-596, -398, -204, -79], "900 K": [-643, -453, -260, -111]}, "c": {"300 K": [null, null, null, -148], "600 K": [null, null, -567, -202], "900 K": [-862, -706, -496, -222]}}, "conductivity_over_relaxation_time_1e18_per_ohm_m_s": {"300 K": [0.049, 0.49, 4.6, 36], "600 K": [0.044, 0.44, 4.3, 35], "900 K": [0.04, 0.4, 3.9, 32]}, "conductivity_over_relaxation_time_by_axis_1e18_per_ohm_m_s": {"a": {"300 K": [0.074, 0.73, 6.9, 49], "600 K": [0.066, 0.66, 6.3, 47], "900 K": [0.059, 0.58, 5.6, 43]}, "c": {"300 K": [null, null, null, 9.1], "600 K": [null, null, 0.14, 11], "900 K": [0.0042, 0.041, 0.48, 11]}}, "undoped_seebeck_coefficient_microvolt_per_K": {"600 K": -192, "900 K": -140}, "undoped_seebeck_coefficient_with_scattering_by_density_of_states_microvolt_per_K": {"600 K": 166, "900 K": 112}, "undoped_seebeck_coefficient_by_axis_microvolt_per_K": {"a": {"600 K": -304, "900 K": -185}, "c": {"600 K": 964, "900 K": 338}}, "undoped_conductivity_over_relaxation_time_1e18_per_ohm_m_s": {"600 K": 8.3e-05, "900 K": 0.0059}, "undoped_conductivity_over_relaxation_time_by_axis_1e18_per_ohm_m_s": {"a": {"600 K": 0.00011, "900 K": 0.0081}, "c": {"600 K": 2.2e-05, "900 K": 0.0015}}, "undoped_carriers_of_each_sign_per_cm3": {"600 K": 1100000000000000.0, "900 K": 8.3e+16}, "fermi_level_above_the_conduction_band_bottom_eV": {"300 K": [-0.1, -0.04, 0.04, 0.27], "600 K": [-0.25, -0.13, 0.01, 0.25], "900 K": [-0.42, -0.24, -0.05, 0.22]}, "conductivity_mass_in_electron_masses": {"300 K": [0.57, 0.58, 0.61, 0.79], "600 K": [0.64, 0.64, 0.66, 0.81], "900 K": [0.71, 0.71, 0.72, 0.87]}, "seebeck_mass_in_electron_masses": {"300 K": [1.2, 1.2, 1.1, 1.7], "600 K": [1.1, 1.1, 1.1, 1.6], "900 K": [1.2, 1.2, 1.2, 1.6]}, "highest_power_factor_over_relaxation_time_1e10_W_per_m_K2_s": {"300 K": 9.3, "600 K": 29, "900 K": 50}, "doping_at_that_power_factor_per_cm3": {"300 K": 1e+21, "600 K": 1e+21, "900 K": 1e+21}, "seebeck_coefficient_at_that_power_factor_microvolt_per_K": {"300 K": -51, "600 K": -91, "900 K": -124}, "with_a_coefficient_of_at_least_100_microvolt_per_K": {"highest_power_factor_over_relaxation_time_1e10_W_per_m_K2_s": {"300 K": 8.7, "600 K": 24}, "doping_at_that_power_factor_per_cm3": {"300 K": 7e+19, "600 K": 7e+20}, "seebeck_coefficient_at_that_power_factor_microvolt_per_K": {"300 K": -165, "600 K": -100}}, "gap_of_these_bands_eV": 1.16}, "ground_state": {"method": "r²SCAN+rVV10", "program": "dft", "energy_above_hull_meV_per_atom": 7, "magnetic_order": "none"}, "notes_on_the_results": {"notes": ["The bands are r²SCAN's, corrected by a fit to HSE06's own levels at 50 k-points. Near the edges the fit misses a point that is left out of it by about 5 meV, on average.", "The bands have a gap of 1.16 eV, against a gap of 0.80 eV in r²SCAN with spin–orbit coupling.", "The sums count the calculated bands' states within 1.2 eV of the band edges, with BoltzTraP2's limit on the Fermi function's argument (fd._FD_XMAX) set to 60. For the second set, our script finds the mean squared velocity at each energy in bins of 0.005 meV, on up to eight randomly shifted k-meshes.", "BoltzTraP2 interpolated the bands from 296 k-points that symmetry leaves distinct, and misses further points near the edges by about 6 meV. The crystal's lattice planes lie up to 12.6 Å apart, so each k-point near a band edge was put on a line of 12 across the zone, at right angles to those planes. As a check, the sums were repeated with lines of half as many, and with a Fourier series that is smoother from one line to the next, each time with other random shifts. That changes the given tables of Seebeck coefficients and conductivities by 5% or less, with a coefficient's size taken as at least 86 μV/K and at most 500. The values along an axis are null wherever it conducts under 2% as well as the best, since the fit's errors of a few meV can exceed the bands' own dispersion along it.", "At 900 K and light doping, the undoped crystal's own electrons and holes shrink the second set's values. Those values then hang on the gap.", "The undoped values hang on the gap, and the coefficient above all on the assumption that electrons and holes have the same relaxation time. At 600 and 900 K the two sets disagree even in its sign, so the bands alone don't settle it. At 600 and 900 K they hold only for a perfect crystal, since a real one's defects can outnumber so few carriers. At 300 K so few carriers cross the gap that they aren't given.", "The values without an axis are for grains of all orientations side by side. It can conduct under 5% as well along c as it does at best, so the coefficient there is of little use, and a few carriers of the other sign can set it.", "The highest power factor is sought among the dopings of 10¹⁷ to 10²¹ per cm³ that give the coefficient the carriers' own sign, and leave the Fermi level within 0.5 eV of the gap. At 300, 600 and 900 K it is still rising at one of those limits. At 300 and 600 K its coefficient is under 100 μV/K in size, so the carriers' own conduction of heat would leave a poor thermoelectric.", "The remaining notes are on the crystal's structure and ground state.", "An estimate puts this formula's other structure higher. It rests on a stored DFT result in the DFT code's r²SCAN, shifted by a fit to the scale of the DFT code's r²SCAN+rVV10. Only the shift depends on a structure that a learned potential relaxed.", "At its size, the gap in r²SCAN+rVV10 is typically 20 to 40% too narrow, by our tests, and can be under half the real one."]}, "run_times": {"this_property": ["r²SCAN single point, 2 runs (6 atoms): 5 s (98 k-points) and 9 s (432 k-points) on 4 vCPUs (Intel Xeon).", "r²SCAN single point with band energies, 2 runs (6 atoms, 225 k-points): 8 s (bands at 17 k-points) and 17 s (bands at 179 k-points) on 4 vCPUs (Intel Xeon).", "r²SCAN+SOC single point with band energies, 4 runs (6 atoms, 225 k-points): from 12 s (bands at 50 k-points) to 36 s (bands at 100 k-points) on 16 vCPUs, summing to 97 s.", "r²SCAN+SOC single point with band energies, 2 runs (6 atoms, 225 k-points): 16 s (bands at 14 k-points) and 17 s (bands at 15 k-points) on 4 vCPUs (AMD EPYC).", "Gaussian-process model of a hybrid's correction to the bands, 3 runs: 1 s each on 4 vCPUs (AMD EPYC), summing to 3 s.", "HSE06+SOC single point with band energies, 2 runs (6 atoms, 72 k-points, light settings): 59 s (bands at 16 k-points) and 83 s (bands at 20 k-points) on 16 vCPUs (AMD EPYC).", "BoltzTraP2, band interpolation and Boltzmann transport, 3 runs (6 atoms, 12 bands): from 19 s (296 irreducible k-points) to 22 s (161 irreducible k-points) on 4 vCPUs (AMD EPYC), summing to 63 s.", "Together these used 73 vCPU-minutes."]}}